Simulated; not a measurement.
{"formula": "La6AuIn", "space_group": "I4/mmm", "property": "relaxed structure and formation energy", "method": {"name": "r²SCAN", "program": "dft", "known_error": "On alloys and other crystals with few anions or none in our tests, it missed measured formation enthalpies by 0.05 eV per atom and volumes by 1.5% on average. Its competing phases and elements may have used any of our builds. Put on one zero, their energies agreed within 0.13 meV per atom in nine of ten, but about one magnetic run in fifty ended in another state."}, "notes": ["The values with spin–orbit coupling rest on a further run, with no atom moved. All the others leave it out.", "The hull is built from a list of measured and predicted phases of these elements, in the same method. Most of those were relaxed by a learned potential and then loosely by DFT, which in a few left the potential's cell as it was.", "In our tests the cohesive energies of 22 transition metals missed by 0.4 eV per atom on average, and a compound carries its elements' errors in proportion.", "The states at the Fermi level are averaged over about 0.1 eV.", "A label such as La1 counts that element's sites, in the structure's order.", "The formation energy is relative to double hcp La, fcc Au and tetragonal In.", "Our list of phases has no other structure of this formula, so none was compared."], "structure": {"cell": {"a": 5.636, "c": 16.264}, "sites": [["La", "4e", 0, 0, 0.277], ["La", "8g", 0, 0.5, 0.1091], ["Au", "2a", 0, 0, 0], ["In", "2b", 0, 0, 0.5]], "relaxed_in": "r²SCAN", "before_relaxation": {"source": "a calculated one from the Alexandria database", "space_group": "I4/mmm", "cell": {"a": 5.464, "c": 17.565}, "sites": [["La", "4e", 0, 0, 0.2555], ["La", "8g", 0, 0.5, 0.1079], ["Au", "2a", 0, 0, 0], ["In", "2b", 0, 0, 0.5]]}}, "values": {"formation_energy_eV_per_atom": -0.342, "energy_above_hull_meV_per_atom": 90, "cohesive_energy_eV_per_atom": 4.02, "band_gap_eV": 0.0, "states_at_fermi_level_per_eV_per_atom": 1.03, "unenhanced_sommerfeld_coefficient_mJ_per_K2_per_mol_of_atoms": 2.43, "density_g_per_cm3": 7.36, "volume_Å3_per_atom": 32.29, "magnetic_order": "none", "formation_energy_with_spin_orbit_eV_per_atom": -0.343, "band_gap_with_spin_orbit_eV": 0.0, "states_at_fermi_level_with_spin_orbit_per_eV_per_atom": 1.05, "dimensions_of_bonding": 3, "is_polar": false, "nearest_neighbours_Å": {"La–Au": 3.33, "La–In": 3.33, "La–La": 3.37}, "neighbours": {"La1": "12 La (4 at 3.37, 4 at 3.92 and 4 at 4.08 Å) and 1 In at 3.63 Å", "La2": "2 Au at 3.33 Å, 2 In at 3.33 Å and 9 La at 3.37 to 3.99 Å", "Au": "8 La at 3.33 Å [cube]", "In": "10 La (8 at 3.33 and 2 at 3.63 Å)"}, "shortest_distances_of_other_pairs_Å": {"Au–In": 3.99}, "lowest_mixture_of_other_formulas": [{"formula": "La3In", "space_group": "P6_3/mmc", "share_of_atoms": 0.5, "formation_energy_eV_per_atom": -0.392, "structure_is_by_analogy": true}, {"formula": "La2Au", "space_group": "Pnma", "share_of_atoms": 0.375, "formation_energy_eV_per_atom": -0.632, "structure_is_from": "the Materials Project"}, {"formula": "La", "share_of_atoms": 0.125}], "energy_above_that_mixture_meV_per_atom": 90}, "notes_on_the_results": {"notes": ["DFT reaches this structure both by itself and after a learned potential has taken the relaxation's first steps. No distortion of lower symmetry was looked for, except any that an order of spins or orbitals brings, so the crystal may be unstable against one.", "The La₃In in the mixture lies 6 meV per atom below a measured form, which is in space group Pm-3m (COD 1538828).", "No lower state came from starting with parallel or opposed spins."]}, "run_times": {"relaxation_and_ground_state": ["The learned potential PET-MAD, first guess at the structure, which DFT may not use (8 atoms): 14 s on 4 vCPUs (AMD EPYC).", "r²SCAN single point, 14 runs (8 atoms): from 6 s (147 k-points, light settings) to 35 s (147 k-points, spin-polarised, light settings) on 4 vCPUs (AMD EPYC), summing to 4.0 min.", "r²SCAN single point, 5 runs (16 atoms, spin-polarised, light settings): from 14 s (100 k-points) to 62 s (128 k-points) on 16 vCPUs (AMD EPYC), summing to 2.6 min.", "r²SCAN relaxation, 4 runs (8 atoms, 147 k-points, spin-polarised): from 22 s (9 steps) to 37 s (10 steps) on 16 vCPUs (AMD EPYC), summing to 2.0 min.", "r²SCAN relaxation, 3 runs (8 atoms, 2 steps): from 16 s (147 k-points) to 18 s (75 k-points, spin-polarised) on 4 vCPUs (AMD EPYC), summing to 51 s.", "r²SCAN single point with band energies (8 atoms, 200 k-points, bands at 87 k-points): 27 s on 4 vCPUs (AMD EPYC).", "r²SCAN single point with density of states (8 atoms, 75 k-points, 600-point k-mesh for the density of states): 21 s on 4 vCPUs (AMD EPYC).", "r²SCAN+SOC single point with density of states (8 atoms, 75 k-points, 600-point k-mesh for the density of states): 26 s on 16 vCPUs (AMD EPYC).", "Together these used 1.7 vCPU-hours."]}}